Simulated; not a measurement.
{"formula": "YNbGe", "space_group": "I4/mmm", "property": "altermagnetism and spin splitting", "method": {"name": "r²SCAN", "program": "dft", "known_error": "Its classing of a given order agreed with a second analysis for all 137 antiferromagnets in our tests, so it is as sure as the calculated order and structure."}, "notes": ["These values belong to the calculated collinear order, which may well not be the real one, and another order would have others.", "The remaining notes are on the crystal's structure and ground state.", "r²SCAN can give a metal moments that are too large, or that the real one lacks, and can choose the wrong order."], "structure": {"cell": {"a": 3.996, "c": 15.864}, "sites": [["Y", "4e", 0, 0, 0.1761], ["Nb", "4c", 0, 0.5, 0], ["Ge", "4e", 0, 0, 0.376]], "relaxed_in": "r²SCAN", "starting_structure": "a calculated one from the Alexandria database"}, "values": {"is_altermagnet": false, "largest_spin_moment_within_a_sphere_μB": 0.19}, "ground_state": {"method": "r²SCAN", "program": "dft", "energy_above_hull_meV_per_atom": 31, "magnetic_order": "antiferromagnetic"}, "notes_on_the_results": {"notes": ["In the calculated order, spins are parallel out to 4.00 Å, and opposed in all of the Y–Y pairs at 5.59 Å and in none at 5.65 Å. The real crystal's pattern can be another.", "It isn't an altermagnet, since a translation takes one spin's atoms to the other's, which makes the two spins' bands the same at every k-point. None of the orders that were searched is one.", "The remaining notes are on the crystal's structure and ground state.", "The crystal lies 31 meV per atom above another structure of this formula, one from OQMD in space group P4/nmm."]}}